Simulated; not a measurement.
{"film": "amorphous In–Ga–Zn oxide (In:Ga:Zn = 5:1:3)", "defect": "two H in an oxygen vacancy", "method": "Plane-wave PAW DFT in VASP 6.6.1, with the potentials In_d, Ga_d_GW, Zn, O and H, at 450 eV, in a periodic amorphous cell of about 72 metal atoms, made self-consistent at the one k-point (¼, ¼, ¼). Each run begins with a rough one in PBEsol, which in a charged cell gives a BRMIX warning, as it starts from neutral atoms. Every run is a single point at a structure that r²SCAN relaxed in our DFT code, in a cell that a learned potential had quenched. A defect's structure is a minimum from a search about one site. It needn't be the lowest there, nor its charge the stable one. The cell has one defect for about 100 O, and a uniform background cancels any charge. Its O are matched to the perfect film's by the least movement, which also names any vacant site, and a distance from the defect is from the nearest of that site and its H. r²SCAN and LAK are meta-GGAs, and HSE06 is a screened hybrid. A quadrupole coupling, as NMR sees it, is C_Q = eQV_zz/h, where V_zz is the largest principal value in size of the electric field gradient at the nucleus, with the atoms at rest and no spin. η is that tensor's asymmetry, from 0 to 1, and near 1 the sign of C_Q means little. Q is 2.85783 for ²H, −25.58 for ¹⁷O, 772 for ¹¹⁵In, 107 for ⁷¹Ga and 122 for ⁶⁷Zn, in mb (Pyykkö, Mol. Phys. 116, 1328, 2018), the last good to 8%. The cores are frozen, so their polarisation is left out. The atoms described are any H, any hydroxyl's O, the nearest metal to any H on metal and, where electrons are trapped, the nearby metal or pair of metals whose spheres gain most s electrons in r²SCAN. Beside an H, those must also match the metals that hold the electrons in our DFT code. If that leaves no O or no metal, the most changed one is added, which is that within 4 Å whose 1s level the defect moves most, up or down. In, Ga and Zn count as bonded to O within 2.65, 2.35 and 2.5 Å, and to H within 2.45, 2.2 and 2.25, and H to O within 1.3.", "film's_making": "The film is modelled by 6 cubic, periodic and stoichiometric cells of 168 atoms, with no surface and no hydrogen of their own. A learned potential cooled each from a melt, at 10 K/ps from 1,900 to 700 K, at no pressure. 2 more of this film's cells were dropped for beginning to crystallise. r²SCAN relaxed the cells to zero pressure, though a cube keeps a shear stress of about 1 GPa, and aged them: it put a vacancy (neutral, and +2) or a proton at each O, or a hydride beside each metal atom, relaxed, undid that and relaxed again, and kept any form that was over 0.04 eV lower with no O–O or metal–metal bond. A wider search can still find lower ones. A sputtered or ALD film isn't made so, and its structure may differ.", "known_errors": "Against PySCF's r²SCAN with all electrons in 11 small molecules, the gradients at In, Ga and Zn were on average 10 to 12% too small with the usual potentials, and 2 to 4% with semicore ones, which free the next s and p shells. With either they were about 4% too small at O, and 3% too large at H. In four cells of amorphous InGaZnO₄, semicore potentials raised In's by 10%, Ga's by 9% and Zn's by 4%. No value here is corrected for that. In five defects' cells with the usual potentials, a cutoff of 600 eV or four k-points moved an element's in r²SCAN by under 1% on average. No larger cell was tried, and no second code has repeated a film.", "lab_check": "Against seven measured couplings of Zn, Ga and O in crystalline oxides and hydroxides, r²SCAN's median miss was 20%, which misses our bar of 15%, LAK's 20% and HSE06's 18%. r²SCAN's were 20 to 26% too small at three Ga, 43% at the one Zn, and up to 17% too large at three O. With semicore potentials, which we tried afterwards, its median miss was 18%. We found none at In or H, or in a film.", "series": "Quadrupole couplings: pairs of H in oxygen vacancies in amorphous In–Ga–Zn oxide (In:Ga:Zn = 5:1:3)", "cell": {"name": "cell 3, site 164", "atoms_with_no_defect": "In40 Ga8 Zn24 O96", "side_Å": 12.96, "film's_density_g/cm³": 6.31}, "charge": "0", "hydrogen_is": "two H on metals", "metals_about_the_vacant_site_in_the_perfect_film": "In3Ga", "atoms_within_4_Å_of_the_defect_or_described_below,_by_their_numbers_in_this_cell,_xyz_in_Å": "the vacant site: -0.58 0.27 -2.48; H 167: 0.00 0.00 0.00; H 168: -0.26 0.42 -2.58; Ga 45: 0.39 0.96 -4.01; In 5: -0.03 -1.38 -1.01; In 21: -1.75 1.36 -0.89; In 17: -2.31 -0.83 -3.65; O 137: -1.43 1.14 1.50; O 90: 2.06 0.89 -0.95; O 131: -3.00 0.88 -2.64; Ga 42: 2.42 0.51 0.82; O 165: -1.07 0.25 -5.05; O 72: -2.56 -0.56 -0.38; O 132: -1.22 -2.30 -2.51; O 140: -0.44 2.87 -1.42; Ga 44: -0.14 0.58 2.69; O 100: 1.66 -0.53 -4.30; O 98: 1.39 1.38 2.04; O 123: 1.91 2.04 -3.52; O 160: 0.21 -1.21 2.76; O 120: -0.75 -2.96 0.28; O 129: -0.37 2.74 -4.64; O 146: 1.67 -2.04 -1.95; In 39: 2.90 -0.24 -2.48; O 91: 2.73 -1.29 1.37; Zn 59: -3.00 0.01 1.42; In 10: 1.77 2.93 -1.62; Zn 64: 2.64 -2.48 -0.26; Zn 62: -0.68 3.98 -3.21; Zn 53: 1.61 -2.52 -3.93; Zn 69: -2.10 2.13 -5.50; O 111: -3.86 -1.85 -2.32; In 12: -2.70 -2.77 -0.76; In 0: -0.58 -3.10 2.45", "nuclei": [{"nucleus": "²H of atom 167", "is": "an H on metal", "neighbours_(and_how_many_O_each_metal_has)": "In at 1.71 Å (3 O), In at 2.39 Å (5 O); nearest O at 2.37 and 2.43 Å", "C_Q_MHz": {"r²SCAN": 0.06, "LAK": 0.062, "HSE06": 0.06}, "η": {"r²SCAN": 0.29, "LAK": 0.28, "HSE06": 0.31}}, {"nucleus": "²H of atom 168", "is": "an H on metal", "neighbours_(and_how_many_O_each_metal_has)": "Ga at 1.66 Å (4 O), In at 2.39 Å (3 O), In at 2.44 Å (5 O); nearest O at 2.61 and 2.71 Å", "C_Q_MHz": {"r²SCAN": 0.057, "LAK": 0.06, "HSE06": 0.059}, "η": {"r²SCAN": 0.09, "LAK": 0.09, "HSE06": 0.1}}, {"nucleus": "¹⁷O of atom 132", "is": "the most changed O within 4 Å", "neighbours_(and_how_many_O_each_metal_has)": "Zn at 2.01 Å (4 O), In at 2.12 Å (3 O), In at 2.16 Å (5 O), In at 2.34 Å (6 O)", "from_the_defect_Å": 2.65, "in_the_perfect_film": "Zn at 1.94 Å (4 O), In at 2.19 Å (6 O), In at 2.22 Å (6 O), In at 2.22 Å (6 O)", "moved_from_there_Å": 0.16, "in_the_perfect_film_in_r²SCAN": {"C_Q_MHz": 2.77, "η": 0.2}, "C_Q_MHz": {"r²SCAN": 3.27, "LAK": 3.16, "HSE06": 3.36}, "η": {"r²SCAN": 0.03, "LAK": 0.02, "HSE06": 0.01}}, {"nucleus": "¹¹⁵In of atom 5", "is": "the nearest metal to an H on metal", "neighbours": "O at 2.05, 2.12 and 2.16 Å; H at 1.71 and 2.39 Å; nearest metal Zn at 2.99 Å", "from_the_defect_Å": 1.71, "in_the_perfect_film": "O at 2.09, 2.16, 2.20, 2.22, 2.22 and 2.23 Å; nearest metal In at 2.99 Å", "moved_from_there_Å": 0.13, "in_the_perfect_film_in_r²SCAN": {"C_Q_MHz": 151, "η": 0.84}, "C_Q_MHz": {"r²SCAN": -441, "LAK": -437, "HSE06": -462}, "η": {"r²SCAN": 0.65, "LAK": 0.65, "HSE06": 0.65}}, {"nucleus": "⁷¹Ga of atom 45", "is": "the nearest metal to an H on metal", "neighbours": "O at 1.93, 1.93, 1.99 and 2.03 Å; H at 1.66 Å; nearest metal Zn at 3.12 Å", "from_the_defect_Å": 1.66, "in_the_perfect_film": "O at 1.88, 1.93, 1.93, 1.98 and 2.01 Å; nearest metal In at 3.08 Å", "moved_from_there_Å": 0.07, "in_the_perfect_film_in_r²SCAN": {"C_Q_MHz": -15.4, "η": 0.6}, "C_Q_MHz": {"r²SCAN": -16.3, "LAK": -16.6, "HSE06": -17.2}, "η": {"r²SCAN": 0.66, "LAK": 0.65, "HSE06": 0.65}}], "other_atoms_within_4_Å": {"columns": "the atom (and its neighbours), its distance from the defect in Å, C_Q in MHz in the perfect film in r²SCAN, the same here in r²SCAN, LAK and HSE06, and η here in r²SCAN", "rows": ["In 21 (5 O and 2 H, was 5 O) 2.26 233 -289 -288 -306 0.39", "In 17 (5 O, was 6 O) 2.36 -81 157 155 165 0.27", "O 137 (InGaZn2, was GaZn2) 2.37 -3.16 -3.02 -2.92 -3.17 0.42", "O 90 (In2Ga) 2.43 3.52 5.17 4.85 5.40 0.46", "O 131 (In3Zn) 2.50 -2.76 4.03 3.80 4.20 0.67", "Ga 42 (4 O) 2.61 13.9 15.4 15.6 15.8 0.13", "O 165 (InGaZn2) 2.61 1.98 3.30 3.09 3.46 0.68", "O 72 (In3Zn) 2.65 3.65 2.37 2.25 -2.49 0.97", "O 140 (In2Zn2) 2.71 2.15 2.66 2.38 2.88 0.78", "Ga 44 (4 O) 2.75 -11.2 -9.2 -9.2 -9.5 0.54", "O 100 (In2GaZn) 2.76 2.59 1.97 1.83 2.11 0.13", "O 98 (Ga2Zn) 2.83 4.42 4.89 4.54 5.08 0.49", "O 123 (In2GaZn, was In2Ga) 2.87 -3.38 3.22 3.11 3.30 0.67", "O 160 (In2Ga) 3.02 5.48 5.99 5.58 6.24 0.39", "O 120 (In4) 3.06 2.30 -2.15 -2.01 -2.29 0.64", "O 129 (InGaZn2) 3.10 3.23 2.52 2.45 2.61 0.08", "O 146 (In2Zn2) 3.19 -3.06 -2.98 -2.82 -3.10 0.15", "In 39 (5 O, was 6 O) 3.23 215 -167 -166 -176 0.89", "O 91 (In2GaZn) 3.31 2.03 2.63 2.50 2.67 0.39", "Zn 59 (4 O) 3.32 27.4 30.1 30.5 30.6 0.83", "In 10 (6 O, was 5 O) 3.36 -334 255 252 267 0.94", "Zn 64 (4 O) 3.63 34.0 31.0 31.7 31.2 0.55", "Zn 62 (4 O) 3.64 24.4 26.4 26.8 27.0 0.62", "Zn 53 (4 O) 3.74 -12.3 15.5 15.8 16.0 0.91", "Zn 69 (5 O) 3.86 -10.3 -6.9 -7.1 -7.0 0.84", "O 111 (In4) 3.91 2.50 2.48 2.39 2.57 0.56", "In 12 (6 O) 3.95 142 -132 -131 -139 0.91", "In 0 (5 O) 3.99 -163 -175 -174 -185 0.40"]}, "run_times": ["r²SCAN ground state, with core levels and field gradients, in VASP, 2 runs (168 to 169 atoms): 543 to 666 s each on 16 vCPUs (Intel Xeon).", "LAK ground state, with core levels and field gradients, in VASP (169 atoms): 881 s on 16 vCPUs (Intel Xeon).", "HSE06 ground state, with core levels and field gradients, in VASP (169 atoms): 2,989 s on 16 vCPUs (Intel Xeon)."]}